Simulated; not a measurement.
{"formula": "Rh2In2Ga", "space_group": "P4/mbm", "property": "orbital make-up of the electronic states", "method": {"name": "r²SCAN, with Löwdin's projections of the states", "program": "our DFT code", "known_error": "In our tests on 61 crystals, our DFT code and VASP agreed within 0.05 eV on a centre and 1 point on a share nine times in ten, but another choice of orbitals often changes a share by 10 to 60% of itself, and typically moves a centre by 0.1 eV, or by 0.3 for an early metal's d and 0.7 for a metal's p."}, "notes": ["Our DFT code projects the states on free atoms' orbitals, made orthogonal by Löwdin's method, and our own script averages over energy, so counts and shares are approximate.", "A shell's centre is the mean energy of the middle 80% of its filled states, over all its element's atoms, and its marks are the means around their 10% and 90% points. Its count includes its share of the bonds, so a formally empty shell has one too.", "Energies are from the Fermi level, and states are counted down to −12 eV, or −17 for In 5s, In 5p, Ga 4s and Ga 4p. A shell may have gaps between its marks, so its centre is a mean and needn't be a level. Weight in a distant band can pull a mark far out, and the centre too.", "Densities of states are of both spins, and are converged to about 5%, except beside narrow peaks and in dips. Those at the Fermi level are averaged over about 0.1 eV, so beside a steep edge they take in its tail.", "The rest of the states lies in shells that aren't named, such as most elements' outer s, or in no orbital, as between the atoms. Most metals' empty p shells aren't projected on, so their neighbours' counts and shares take in part of that weight.", "These states are calculated without spin–orbit coupling, which would split In 5p."], "values": {"filled_shells": {"Rh 4d": {"electrons_per_atom": 8.5, "centre_eV": -2.78, "lower_mark_eV": -4.7, "upper_mark_eV": -1.2}, "In 5s": {"electrons_per_atom": 1.0, "centre_eV": -6.51, "lower_mark_eV": -9.2, "upper_mark_eV": -3.5}, "In 5p": {"electrons_per_atom": 2.0, "centre_eV": -4.04, "lower_mark_eV": -8.2, "upper_mark_eV": -0.9}, "Ga 4s": {"electrons_per_atom": 1.1, "centre_eV": -7.13, "lower_mark_eV": -9.5, "upper_mark_eV": -3.8}, "Ga 4p": {"electrons_per_atom": 1.9, "centre_eV": -4.23, "lower_mark_eV": -7.8, "upper_mark_eV": -1.6}}, "states_at_the_fermi_level_per_eV_per_atom": 0.51, "mean_states_per_eV_per_atom_in_ranges_from_the_fermi_level": {"−1.5 to 0 eV": 0.44, "−0.3 to 0 eV": 0.43, "0 to 0.3 eV": 0.47, "0 to 1.5 eV": 0.35}, "shares_at_the_fermi_level_percent": {"Rh 4d": 57, "In 5p": 24, "Ga 4p": 8, "In 5s": 4, "Ga 4s": 2, "the rest": 5}, "states_at_the_fermi_level_per_eV_per_atom_of_its_element": {"Rh 4d": 0.72, "In 5s": 0.046, "In 5p": 0.31, "Ga 4s": 0.048, "Ga 4p": 0.21}}, "structure": {"cell": {"a": 6.511, "c": 4.111}, "sites": [["Rh", "4g", 0.1538, 0.6538, 0], ["In", "4h", 0.3427, 0.8427, 0.5], ["Ga", "2a", 0, 0, 0]], "relaxed_in": "r²SCAN", "starting_structure": "a calculated one from the Alexandria database"}, "ground_state": {"method": "r²SCAN", "program": "our DFT code", "energy_above_hull_meV_per_atom": 68, "magnetic_order": "none"}, "notes_on_the_results": {"notes": ["Within 1.5 eV of the Fermi level the density of states, per eV and atom and averaged over about 0.1 eV, is highest (0.98) at the lower end of that range. Within 1.5 eV of the Fermi level it is lowest (0.25) at +0.75 eV."]}, "run_times": {"this_property": ["Our DFT code, r²SCAN single point with density of states (10 atoms, 324 k-points, 1,600-point k-mesh for the density of states): 27 s on 16 vCPUs (Intel Xeon)."]}}